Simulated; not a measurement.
{"formula": "AgBi2RhO6", "space_group": "R3", "property": "spontaneous polarisation and its reversal", "method": {"name": "r²SCAN, with a search for a non-polar structure from which the Berry phase could be followed, at 0 K", "program": "The DFT code, with our own scripts for that search", "known_error": "In our tests on eight crystals a second program repeated the reference's energy within about 4 meV per atom, but those references all had sound paths to their crystals, and lay less than 200 meV per atom above them."}, "notes": ["The reference was relaxed with its symmetry held, and is given with its own axes, origin and order of sites.", "The search went on to far references, which take a large shear, or a shift of over 1.2 Å for some atom or 0.56 Å as a root mean square.", "Of four far references that were found, DFT was given only the two that a learned potential, PET-OMat, chose after relaxing each itself. No value here is the potential's.", "References were sought only in the crystal's primitive cell. An antipolar order that needs a larger cell wasn't tried, and could lie far lower, even below the crystal.", "The values leave out spin–orbit coupling.", "The remaining notes are on the crystal's structure and ground state.", "r²SCAN puts Cu's and Ag's filled d levels too high, so such a compound's gap is typically 0.8 to 1.5 eV too narrow, and can close."], "caution": "Some of these results are doubtful; see the notes after them.", "values": {"spontaneous_polarisation_μC_per_cm2": null, "switching_barrier_upper_bound_meV_per_atom": null, "polar_well_depth_upper_bound_meV_per_atom": null, "ideal_switching_field_upper_bound_MV_per_cm": null, "reference_energy_above_the_crystal_meV_per_atom": 59.7, "reference_structure": {"space_group": "R-3", "cell": {"a": 5.646, "c": 15.863}, "sites": [["Ag", "3a", 0, 0, 0], ["Bi", "6c", 0, 0, 0.207], ["Rh", "3b", 0, 0, 0.5], ["O", "18f", 0.0091, 0.418, 0.772]]}}, "structure": {"cell": {"a": 5.596, "c": 15.588}, "sites": [["Ag", "3a", 0, 0, 0], ["Bi", "3a", 0, 0, 0.2132], ["Bi", "3a", 0, 0, 0.7342], ["Rh", "3a", 0, 0, 0.5323], ["O", "9b", 0.0389, 0.3452, 0.1304], ["O", "9b", 0.0615, 0.6874, 0.2769]], "relaxed_in": "r²SCAN", "starting_structure": "a calculated one from the Alexandria database"}, "ground_state": {"method": "r²SCAN", "program": "dft", "energy_above_hull_meV_per_atom": 61, "magnetic_order": "none"}, "notes_on_the_results": {"notes": ["No polarisation or barrier is given. The reference is a non-polar structure halfway to the reversed crystal, but it has no gap, or one under 0.15 eV, in r²SCAN (whose gaps are usually too narrow). Each atom is taken straight to a nearby place of its kind in the reversed copy, so routes on which a group turns far, and most on which layers slide, aren't tried.", "Another reference, in space group R32, lies 273 meV per atom above the crystal. It gives no polarisation, since it has no gap, or one under 0.15 eV, in r²SCAN (whose gaps are usually too narrow).", "With no path to it, a reference this high says little of how firmly the crystal is polar, and no depth is given for the polar well.", "A far one, in space group R-3m, lies 147 meV per atom above the crystal. It gives no polarisation, since it has no gap, or one under 0.15 eV, in r²SCAN (whose gaps are usually too narrow).", "A far one, in space group C2/m, lies 249 meV per atom above the crystal. It gives no polarisation, since it has no gap, or one under 0.15 eV, in r²SCAN (whose gaps are usually too narrow)."]}, "run_times": {"this_property": ["r²SCAN relaxation, 8 runs (10 atoms): from 10 s (245 k-points, 6 steps) to 34 s (720 k-points, 4 steps) on 16 vCPUs (AMD EPYC), summing to 2.4 min.", "r²SCAN relaxation, 2 runs (10 atoms, 162 k-points): 24 s (10 steps) and 29 s (9 steps) on 4 vCPUs (AMD EPYC).", "r²SCAN single point (10 atoms, 9×9×9 k-mesh): 8 s on 16 vCPUs (AMD EPYC).", "r²SCAN single point (10 atoms, 675 k-points): 21 s on 4 vCPUs (AMD EPYC).", "The learned potential PET-OMat, screening of polarisation-switching paths (10 atoms, 4 paths): 27 s on 4 vCPUs (AMD EPYC).", "Together these used 48 vCPU-minutes."]}}